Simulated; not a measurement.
{"formula": "Li2B10H10", "space_group": "P6_422", "property": "dielectric response", "method": {"name": "r²SCAN perturbation theory, at 0 K", "program": "dft", "known_error": "In our tests against measurements, in r²SCAN, electronic permittivities of main-group and closed-shell compounds were typically 4% too high (65 crystals), and static ones under 20 were 4% off (85, mostly measured at room temperature)."}, "notes": ["Harmonic stretches of bonds to H lie several per cent above the real ones.", "The indices and the reflectance, at normal incidence, hold well below the gap and above the vibrations, and the polarisability is by Clausius and Mossotti's relation. A single permittivity is a mean over directions, and the single index and the reflectance follow from the mean electronic permittivity. The principal indices are listed lowest first, and the birefringence is their spread.", "Tensors have x along a and y in the plane of a and b, and a Born tensor is that of the atom at its site's listed position, with a row for each direction of the field. An element's sites are numbered in the structure's order.", "The listed frequencies are harmonic, at Γ and transverse, with each degenerate set given once. Stability away from Γ wasn't calculated.", "The static permittivity is for a cell that keeps its shape, so it leaves out any part from a piezoelectric strain.", "The remaining notes are on the crystal's structure and ground state.", "The gap in r²SCAN is typically 20 to 30% too narrow, by our tests."], "caution": "Some of these results are doubtful; see the notes after them.", "structure": {"cell": {"a": 7.033, "c": 14.694}, "sites": [["Li", "6f", 0.5, 0, 0.2446], ["B", "6i", 0.3486, 0.6972, 0], ["B", "12k", 0.1215, 0.4902, 0.2517], ["B", "12k", 0.1245, 0.3925, 0.3668], ["H", "6i", 0.2504, 0.5008, 0], ["H", "12k", 0.0886, 0.2711, 0.6033], ["H", "12k", 0.1931, 0.4626, 0.1823]], "relaxed_in": "r²SCAN", "starting_structure": "a measured one, of the deuterated compound, from the Crystallography Open Database"}, "values": {"static_permittivity": 4.5, "electronic_permittivity": 2.81, "ionic_permittivity": 1.7, "refractive_index": 1.67, "principal_refractive_indices": [1.666, 1.666, 1.693], "birefringence": 0.027, "reflectance_below_the_gap": 0.064, "electronic_polarisability_Å3_per_formula_unit": 18.8, "static_permittivity_tensor": [[4.26, 0, 0], [0, 4.26, 0], [0, 0, 5.0]], "electronic_permittivity_tensor": [[2.78, 0, 0], [0, 2.78, 0], [0, 0, 2.87]], "born_charges_e": [{"site": "Li", "mean": 1.14, "tensor": [[0.74, 0.43, 0], [0.4, 1.35, 0], [0, 0, 1.33]]}, {"site": "B1", "mean": -0.08, "tensor": [[-0.22, 0, 0.11], [0, 0.12, 0], [0.11, 0, -0.13]]}, {"site": "B2", "mean": -0.03, "tensor": [[-0.1, -0.02, -0.07], [-0.04, -0.1, 0.03], [-0.23, 0.05, 0.11]]}, {"site": "B3", "mean": 0.01, "tensor": [[0.07, -0.26, 0.15], [-0.19, 0, -0.05], [0.08, -0.1, -0.05]]}, {"site": "H1", "mean": -0.19, "tensor": [[-0.05, 0, 0.03], [0, -0.43, 0], [0.03, 0, -0.09]]}, {"site": "H2", "mean": -0.22, "tensor": [[-0.36, -0.21, -0.15], [-0.12, -0.12, -0.05], [-0.14, -0.08, -0.16]]}, {"site": "H3", "mean": -0.2, "tensor": [[-0.09, 0.04, 0.1], [0.03, -0.05, 0], [0.13, -0.06, -0.46]]}], "infrared_active_frequencies_cm-1": [79, 114, 136, 145, 229, 252, 255, 279, 300, 488, 497, 547, 552, 589, 602, 638, 676, 681, 700, 726, 759, 766, 772, 830, 838, 848, 858, 879, 901, 909, 911, 916, 942, 953, 968, 969, 1013, 1019, 1024, 1052, 1090, 1123, 2554, 2557, 2560, 2579, 2582, 2582, 2587], "permittivity_that_each_adds": [0.01, 0.16, 0.0, 0.01, 0.08, 0.69, 0.04, 0.27, 0.4, 0.0, 0.0, 0.0, 0.0, 0.0, 0.0, 0.0, 0.0, 0.0, 0.0, 0.0, 0.0, 0.0, 0.0, 0.0, 0.0, 0.0, 0.0, 0.0, 0.0, 0.0, 0.0, 0.0, 0.0, 0.0, 0.0, 0.0, 0.0, 0.0, 0.0, 0.0, 0.0, 0.0, 0.01, 0.0, 0.0, 0.0, 0.01, 0.0, 0.0], "other_optical_frequencies_cm-1": [39, 88, 125, 135, 153, 155, 208, 245, 252, 262, 273, 305, 315, 470, 474, 489, 498, 550, 552, 595, 599, 631, 634, 638, 641, 644, 674, 685, 692, 694, 697, 730, 731, 734, 748, 761, 778, 785, 788, 833, 845, 847, 862, 864, 873, 878, 889, 890, 903, 910, 912, 919, 941, 943, 945, 952, 963, 963, 964, 969, 1015, 1016, 1027, 1055, 1073, 1073, 1088, 1125, 2556, 2557, 2559, 2559, 2559, 2577, 2578, 2580, 2585, 2589, 2594, 2602, 2605], "highest_polar_longitudinal_frequency_cm-1": 2595}, "ground_state": {"method": "r²SCAN", "program": "dft", "energy_above_hull_meV_per_atom": 63, "magnetic_order": "none"}, "notes_on_the_results": {"notes": ["Of the 1.70 that the ions add to the mean permittivity, 0.69 comes from the vibration at 252 cm⁻¹ (kinetic energy 89% Li), 0.40 from that at 300 cm⁻¹ (89% Li and 10% B) and 0.27 from that at 279 cm⁻¹ (96% Li). The lowest vibration that adds 0.1 or more is at 114 cm⁻¹ (72% B and 20% H), and adds 0.16. The polar vibrations' mean frequency, weighted by what each adds and taken over inverse squares, is 224 cm⁻¹. That leaves out those under 114 cm⁻¹, which together add only 0.01.", "The lowest optical vibration's kinetic energy is 89% B, and the highest one's 90% H.", "The lowest vibration at Γ, at 39 cm⁻¹, is too near zero to tell whether the crystal would distort."]}, "run_times": {"this_property": ["r²SCAN DFPT Γ-point phonons, permittivity and Born charges with their ground state (66 atoms, 32 k-points): 18 min on 16 vCPUs (AMD EPYC)."]}}